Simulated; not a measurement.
{"formula": "Li3CeSc2Se6", "space_group": "C2/m", "property": "band gap", "method": {"name": "HSE06, without phonons or spin–orbit coupling", "program": "dft", "known_error": "We have no test on such magnets, and in our tests on 44 magnetic insulators of 3d metals HSE06 missed the measured gap by 0.7 eV on average."}, "notes": ["The least direct gap is taken within one spin.", "Coordinates of k are in the reciprocal axes of the conventional cell.", "The remaining notes are on the crystal's structure and ground state.", "r²SCAN leaves the 4f electron of trivalent Ce at the Fermi level, which can make an insulator a metal. A partly filled 4f shell has several states in r²SCAN, and a calculation can end in one that is up to 0.1 eV per atom above the lowest.", "r²SCAN can choose the wrong magnetic order, or give one to a crystal that really has none."], "caution": "The crystal's structure or ground state is in some doubt; see the notes after the results.", "values": {"band_gap_eV": 2.25, "gap_type": "between opposite spins", "valence_top_at": "Γ", "conduction_bottom_at": "zone-boundary point k = (0, 1, 0)", "least_direct_gap_eV": 2.65, "least_direct_gap_at": "zone-boundary point k = (0, 1, 0)"}, "structure": {"cell": {"a": 6.923, "b": 11.999, "c": 6.838, "beta": 109.72}, "sites": [["Li", "2a", 0, 0, 0], ["Li", "4g", 0, 0.3315, 0], ["Ce", "2d", 0, 0.5, 0.5], ["Sc", "4h", 0, 0.1668, 0.5], ["Se", "4i", 0.227, 0, 0.7481], ["Se", "8j", 0.2406, 0.1778, 0.2551]], "relaxed_in": "r²SCAN", "starting_structure": "a calculated one from the Alexandria database"}, "ground_state": {"method": "r²SCAN", "program": "dft", "energy_above_hull_meV_per_atom": 16, "band_gap_eV": 0.45, "magnetic_order": "ferromagnetic", "kind_of_order_is_decided_in_this_method": false}, "notes_on_the_results": {"notes": ["The valence top is in the minority spin, and the conduction bottom in the other.", "The remaining notes are on the crystal's structure and ground state.", "The magnetic order is undecided, since the lowest states are too close to rank with confidence."]}, "run_times": {"this_property": ["HSE06 single point with band energies (12 atoms, 3×3×3 k-mesh, bands at 5 k-points, spin-polarised): 15 min on 16 vCPUs (Intel Xeon)."]}}